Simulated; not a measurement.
{"formula": "TaFeRhPt", "space_group": "Pmmm", "property": "electric field gradients and quadrupole couplings", "method": {"name": "r²SCAN", "program": "dft", "known_error": "These runs use the DFT code's usual PAW data, as the ground state did."}, "notes": ["The gradients are for atoms at rest. Vzz is the tensor's principal value of largest size. A coupling is the size of eQVzz/h, for the isotope's tabulated quadrupole moment Q (Stone, IAEA, INDC(NDS)-0833, 2021).", "Spin–orbit coupling is left out, which can move the gradients at and beside Ta and Pt. In our tests it moved some heavy elements' by next to nothing, and Bi's in Bi₂Se₃ by over half.", "We haven't compared a gradient at Pt with measurement, so the known error doesn't cover it.", "The gradients are those of the magnetic state, whose order, uneven filling of the orbitals or slight distortion can give a site a gradient or an asymmetry that the structure's symmetry forbids. Where it makes a site's atoms differ, the largest is given. An NQR line leaves out the hyperfine field of that order, which would split it.", "The remaining notes are on the crystal's structure and ground state.", "r²SCAN puts the magnetic metals Cr, Fe and Co too low in energy beside many of their compounds, so one that has been made can seem unstable, most of all where that element is among its competing phases.", "r²SCAN can give a metal moments that are too large, or that the real one lacks, and can choose the wrong order."], "caution": "Some of these results are doubtful; see the notes after them.", "structure": {"cell": {"a": 3.817, "b": 3.831, "c": 3.943}, "sites": [["Ta", "1a", 0, 0, 0], ["Fe", "1d", 0.5, 0, 0.5], ["Rh", "1f", 0.5, 0.5, 0], ["Pt", "1g", 0, 0.5, 0.5]], "relaxed_in": "r²SCAN", "starting_structure": "a calculated one from the Alexandria database"}, "values": {"sites": {"Ta": {"Vzz_1e21_V_per_m2": 1.39, "asymmetry": 0.4, "isotope": "181Ta", "quadrupole_coupling_size_MHz": 107, "highest_NQR_line_MHz": 22.5}, "Fe": {"Vzz_1e21_V_per_m2": 4.0, "asymmetry": 0.36}, "Rh": {"Vzz_1e21_V_per_m2": -3.77, "asymmetry": 0.26}, "Pt": {"Vzz_1e21_V_per_m2": 5.9, "asymmetry": 0.19, "Vzz_axis": "along b"}}}, "ground_state": {"method": "r²SCAN", "program": "dft", "energy_above_hull_meV_per_atom": 16, "magnetic_order": "ferromagnetic"}, "notes_on_the_results": {"notes": ["By Löwdin's projections in the DFT code, Pt's d orbitals hold 8.89 electrons, and dxy + dx²−y² − (dxz + dyz)/2 − dz² is +0.02, with z along the axis of Vzz. These counts move charge from anions to cations, so they compare only between sites with like neighbours, and to about 0.03 electron. A positive imbalance makes Vzz more positive, but uneven p orbitals, which aren't counted, often outweigh it.", "The gradient at Pt is what is left of large parts that cancel.", "At Ta, Fe and Rh, a coarser mesh of k-points may change the gradient by up to a quarter, or by 0.04 × 10²¹ V/m² where it is small."]}, "run_times": {"this_property": ["r²SCAN single point with electric field gradients (4 atoms, 16,800 k-points, spin-polarised): 1.9 min on 16 vCPUs (Intel Xeon).", "r²SCAN single point with electric field gradients on a coarser k-mesh as a check (4 atoms, 6,750 k-points, spin-polarised): 61 s on 16 vCPUs (Intel Xeon).", "r²SCAN single point (4 atoms, 3,456 k-points, spin-polarised): 42 s on 16 vCPUs (AMD EPYC).", "Together these used 57 vCPU-minutes."]}}